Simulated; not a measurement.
{"series": "A free film of a compound in the phase polar orthorhombic (Pca2₁) with (001) faces, 6 layers of cations thick, at its crystal's own lattice, with 1 × (HF taken up) on each face of the cell", "what_changes": "the compound", "about": "These values are gathered from the members' own records, and the series may have further members that aren't given here. A pair of members is compared in the methods that have both. The methods disagree on it if two put it in opposite orders, each by more than any stated margin, and it's otherwise too close to tell if one is within that margin. Signs are counted likewise. A percentage is null where the mean size is within the margin. Agreement between methods doesn't show that they're right.", "quantities": [{"quantity": "the film's energy over the compound's usual crystal, against free HF at 0 K, in meV per cation", "methods_and_checks": ["Single points, in VASP unless another code is named, on r²SCAN+rVV10 structures that the learned potential PET-MAD searched, at 0 K with static nuclei. One-shot HSE06 is HSE06's energy and levels on r²SCAN+rVV10's orbitals, without self-consistency. It hasn't been checked against measurements. A search with twice the effort, from another seed, found a lower form, by over 0.02 J/m², in 3 of 34 films with an ending or moved ions that keep their phase. The largest gain was 0.09 J/m², or 8% of their mean surface energy. The records give the forms so found, but a film with no such start may have missed as much."], "members": [{"member": "HfO2", "note": "It has left its phase, as it was cut, and its middle fits the monoclinic (P2₁/c) crystal.", "r²SCAN+rVV10": 125.0, "r²SCAN": 76.9, "PBEsol": 79.1, "LDA": 77.7, "one-shot HSE06": 74.6, "HSE06": 73.3}, {"member": "ZrO2", "note": "It has left its phase, as it was cut.", "r²SCAN+rVV10": 101.3, "r²SCAN": 56.1, "PBEsol": 63.1, "LDA": 64.4, "one-shot HSE06": 56.7, "HSE06": 55.8}, {"member": "Hf0.5Zr0.5O2", "note": "It has left its phase, as it was cut, and its middle fits the monoclinic (P2₁/c) crystal.", "r²SCAN+rVV10": 112.1, "r²SCAN": 65.3, "PBEsol": 70.5, "LDA": 71.0, "one-shot HSE06": 64.3, "HSE06": 63.3}], "agreement": {"margin": 3.0, "all methods": {"on_each_member's_sign": {"agree": 3, "disagree": 0}, "on_each_pair's_order": {"agree": 3, "disagree": 0}}, "r²SCAN against r²SCAN+rVV10": {"on_each_member's_sign": {"agree": 3, "disagree": 0}, "on_each_pair's_order": {"agree": 3, "disagree": 0}, "mean_difference": -46.7, "mean_absolute_difference_as_percent_of_the_mean_size": 41.4, "mean_absolute_difference_in_changes_between_members_as_percent_of_their_mean_size": 12.2}, "PBEsol against r²SCAN+rVV10": {"on_each_member's_sign": {"agree": 3, "disagree": 0}, "on_each_pair's_order": {"agree": 3, "disagree": 0}, "mean_difference": -41.9, "mean_absolute_difference_as_percent_of_the_mean_size": 37.1, "mean_absolute_difference_in_changes_between_members_as_percent_of_their_mean_size": 32.5}, "LDA against r²SCAN+rVV10": {"on_each_member's_sign": {"agree": 3, "disagree": 0}, "on_each_pair's_order": {"agree": 3, "disagree": 0}, "mean_difference": -41.8, "mean_absolute_difference_as_percent_of_the_mean_size": 37.0, "mean_absolute_difference_in_changes_between_members_as_percent_of_their_mean_size": 43.9}, "one-shot HSE06 against r²SCAN+rVV10": {"on_each_member's_sign": {"agree": 3, "disagree": 0}, "on_each_pair's_order": {"agree": 3, "disagree": 0}, "mean_difference": -47.6, "mean_absolute_difference_as_percent_of_the_mean_size": 42.2, "mean_absolute_difference_in_changes_between_members_as_percent_of_their_mean_size": 24.5}, "HSE06 against r²SCAN+rVV10": {"on_each_member's_sign": {"agree": 3, "disagree": 0}, "on_each_pair's_order": {"agree": 3, "disagree": 0}, "mean_difference": -48.7, "mean_absolute_difference_as_percent_of_the_mean_size": 43.1, "mean_absolute_difference_in_changes_between_members_as_percent_of_their_mean_size": 26.2}}}, {"quantity": "the film's gap, in eV", "methods_and_checks": ["Single points, in VASP unless another code is named, on r²SCAN+rVV10 structures that the learned potential PET-MAD searched, at 0 K with static nuclei. One-shot HSE06 is HSE06's energy and levels on r²SCAN+rVV10's orbitals, without self-consistency. The crystals' ionisation energies in HSE06, one-shot or self-consistent, against 9 from photoemission on oxides and GaN: 7% off on average (our mark is 10%), and 3 are too large in size; the changes between them are 71% off (mark 50%), and 24 of 27 go the right way. This missed our marks. A search with twice the effort, from another seed, found a lower form, by over 0.02 J/m², in 3 of 34 films with an ending or moved ions that keep their phase. The largest gain was 0.09 J/m², or 8% of their mean surface energy. The records give the forms so found, but a film with no such start may have missed as much. With hydrogen on the faces, the levels depend on which of several nearly tied arrangements is lowest. In 33 of our first 94 watered films with several forms, those within 0.1 eV of each other differed by over 0.5 eV in the vacuum's step, and by up to 1.9 eV, or 30% of an ionisation energy. One-shot gaps are wider than self-consistent ones by 10% in TiO2, 32% in CeO2, and within 5% of them in our other compounds that had both."], "members": [{"member": "HfO2", "note": "It has left its phase, as it was cut, and its middle fits the monoclinic (P2₁/c) crystal.", "r²SCAN+rVV10": 4.67, "one-shot HSE06": 5.91, "HSE06": 5.79}, {"member": "ZrO2", "note": "It has left its phase, as it was cut.", "r²SCAN+rVV10": 4.34, "one-shot HSE06": 5.55, "HSE06": 5.45}, {"member": "Hf0.5Zr0.5O2", "note": "It has left its phase, as it was cut, and its middle fits the monoclinic (P2₁/c) crystal.", "r²SCAN+rVV10": 4.51, "one-shot HSE06": 5.72, "HSE06": 5.62}], "agreement": {"margin": 0.05, "all methods": {"on_each_member's_sign": {"agree": 3, "disagree": 0}, "on_each_pair's_order": {"agree": 3, "disagree": 0}}, "one-shot HSE06 against r²SCAN+rVV10": {"on_each_member's_sign": {"agree": 3, "disagree": 0}, "on_each_pair's_order": {"agree": 3, "disagree": 0}, "mean_difference": 1.22, "mean_absolute_difference_as_percent_of_the_mean_size": 27.1, "mean_absolute_difference_in_changes_between_members_as_percent_of_their_mean_size": 9.1}, "HSE06 against r²SCAN+rVV10": {"on_each_member's_sign": {"agree": 3, "disagree": 0}, "on_each_pair's_order": {"agree": 3, "disagree": 0}, "mean_difference": 1.11, "mean_absolute_difference_as_percent_of_the_mean_size": 24.7, "mean_absolute_difference_in_changes_between_members_as_percent_of_their_mean_size": 3.0}}}, {"quantity": "the vacuum's level beside the polarisation's negative face, over that beside its positive one, in eV", "methods_and_checks": ["Single points, in VASP unless another code is named, on r²SCAN+rVV10 structures that the learned potential PET-MAD searched, at 0 K with static nuclei. One-shot HSE06 is HSE06's energy and levels on r²SCAN+rVV10's orbitals, without self-consistency. It hasn't been checked against measurements. A search with twice the effort, from another seed, found a lower form, by over 0.02 J/m², in 3 of 34 films with an ending or moved ions that keep their phase. The largest gain was 0.09 J/m², or 8% of their mean surface energy. The records give the forms so found, but a film with no such start may have missed as much. With hydrogen on the faces, the levels depend on which of several nearly tied arrangements is lowest. In 33 of our first 94 watered films with several forms, those within 0.1 eV of each other differed by over 0.5 eV in the vacuum's step, and by up to 1.9 eV, or 30% of an ionisation energy."], "members": [{"member": "HfO2", "note": "It has left its phase, as it was cut, and its middle fits the monoclinic (P2₁/c) crystal.", "r²SCAN+rVV10": 0.25, "r²SCAN": 0.25, "PBEsol": 0.23, "LDA": 0.23}, {"member": "ZrO2", "note": "It has left its phase, as it was cut.", "r²SCAN+rVV10": 0.2, "r²SCAN": 0.2, "PBEsol": 0.19, "LDA": 0.19}, {"member": "Hf0.5Zr0.5O2", "note": "It has left its phase, as it was cut, and its middle fits the monoclinic (P2₁/c) crystal.", "r²SCAN+rVV10": 0.36, "r²SCAN": 0.36, "PBEsol": 0.34, "LDA": 0.33}], "agreement": {"margin": 0.05, "all methods": {"on_each_member's_sign": {"agree": 3, "disagree": 0}, "on_each_pair's_order": {"agree": 2, "disagree": 0, "too_close_to_tell": 1}}, "r²SCAN against r²SCAN+rVV10": {"on_each_member's_sign": {"agree": 3, "disagree": 0}, "on_each_pair's_order": {"agree": 2, "disagree": 0, "too_close_to_tell": 1}, "mean_difference": 0.0, "mean_absolute_difference_as_percent_of_the_mean_size": 0.0, "mean_absolute_difference_in_changes_between_members_as_percent_of_their_mean_size": 0.0}, "PBEsol against r²SCAN+rVV10": {"on_each_member's_sign": {"agree": 3, "disagree": 0}, "on_each_pair's_order": {"agree": 2, "disagree": 0, "too_close_to_tell": 1}, "mean_difference": -0.0167, "mean_absolute_difference_as_percent_of_the_mean_size": 6.2, "mean_absolute_difference_in_changes_between_members_as_percent_of_their_mean_size": 6.2}, "LDA against r²SCAN+rVV10": {"on_each_member's_sign": {"agree": 3, "disagree": 0}, "on_each_pair's_order": {"agree": 2, "disagree": 0, "too_close_to_tell": 1}, "mean_difference": -0.02, "mean_absolute_difference_as_percent_of_the_mean_size": 7.4, "mean_absolute_difference_in_changes_between_members_as_percent_of_their_mean_size": 12.5}}}]}